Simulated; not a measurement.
{"formula": "CsNaAg2Cl4", "space_group": "I222", "property": "electric field gradients and quadrupole couplings", "method": {"name": "r²SCAN+rVV10", "program": "dft", "known_error": "In our tests on 74 crystals, 83 quadrupole couplings of various elements lay typically 10% from the measured ones, and within 25% four times in five, though small ones can be far off."}, "notes": ["The gradients are for atoms at rest. Vzz is the tensor's principal value of largest size. A coupling is the size of eQVzz/h, for the isotope's tabulated quadrupole moment Q (Stone, IAEA, INDC(NDS)-0833, 2021).", "The remaining notes are on the crystal's structure and ground state.", "r²SCAN+rVV10 puts Cu's and Ag's filled d levels too high, so such a compound's gap is typically 1 to 2 eV too narrow, and can close."], "values": {"sites": {"Cs": {"Vzz_1e21_V_per_m2": 2.22, "asymmetry": 0.8, "isotope": "133Cs", "quadrupole_coupling_size_MHz": 0.184, "highest_NQR_line_MHz": 0.037}, "Na": {"Vzz_1e21_V_per_m2": -0.21, "asymmetry": 0.35, "isotope": "23Na", "quadrupole_coupling_size_MHz": 0.526, "highest_NQR_line_MHz": 0.268}, "Ag": {"Vzz_1e21_V_per_m2": -16.1, "asymmetry": 0.32}, "Cl": {"Vzz_1e21_V_per_m2": 10.7, "asymmetry": 0.21, "Vzz_axis": "towards a neighbouring Ag", "isotope": "35Cl", "quadrupole_coupling_size_MHz": 21.1, "highest_NQR_line_MHz": 10.6}}}, "structure": {"cell": {"a": 7.087, "b": 7.644, "c": 8.439}, "sites": [["Cs", "2a", 0, 0, 0], ["Na", "2c", 0, 0, 0.5], ["Ag", "4j", 0, 0.5, 0.175], ["Cl", "8k", 0.2301, 0.1905, 0.3197]], "relaxed_in": "r²SCAN+rVV10", "starting_structure": "a calculated one from the Alexandria database"}, "ground_state": {"method": "r²SCAN+rVV10", "program": "dft", "energy_above_hull_meV_per_atom": 65, "magnetic_order": "none"}, "notes_on_the_results": {"notes": ["By Löwdin's projections, Cl's p orbital along the axis of Vzz holds 1.77 electrons, and the two across it 1.90 each on average. These counts move charge from anions to cations, so they compare only between sites with like neighbours, and to about 0.03 electron. In our tests an imbalance of under 0.2 electron followed the gradient poorly."]}, "run_times": {"this_property": ["r²SCAN+rVV10 single point with electric field gradients (8 atoms, 192 k-points): 18 s on 4 vCPUs (Intel Xeon).", "r²SCAN+rVV10 single point (8 atoms, 192 k-points): 23 s on 4 vCPUs (Intel Xeon).", "Together these used 2.7 vCPU-minutes."]}}